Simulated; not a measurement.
{"formula": "LaGa2Al2", "space_group": "P4/nmm", "property": "plasma frequency and Fermi velocity", "method": {"name": "r²SCAN", "program": "The DFT code and BoltzTraP2 26.3.1", "known_error": "In our tests on 28 metals, its plasma frequencies missed the measured ones by 13% in the median and were mostly too high, most of all in the magnets Fe and FeSn, at 1.7 and 2.6 times the measured."}, "notes": ["BoltzTraP2 interpolated the bands from 1560 irreducible k-points. The sums over the Fermi surface are at 300 K, without spin–orbit coupling. The plasma frequency is Drude's, unscreened. All electrons are taken to have one mean free path λ, which isn't calculated. Correlations that make electrons heavier are left out."], "caution": "The crystal's structure or ground state is in some doubt; see the notes after the results.", "values": {"plasma_frequency_eV": 4.41, "rms_fermi_velocity_1e5_m_per_s": 6.36, "resistivity_times_mean_free_path_1e-16_ohm_m2": 17.8, "lowest_plasma_frequency_eV": 3.95, "highest_plasma_frequency_eV": 4.62, "resistivity_times_mean_free_path_along_best_axis_1e-16_ohm_m2": 17.1, "resistivity_times_mean_free_path_along_worst_axis_1e-16_ohm_m2": 19.2}, "structure": {"origin_choice": 2, "cell": {"a": 4.418, "c": 10.545}, "sites": [["La", "2c", 0.25, 0.25, 0.2444], ["Ga", "2a", 0.75, 0.25, 0], ["Ga", "2c", 0.25, 0.25, 0.6333], ["Al", "2b", 0.75, 0.25, 0.5], ["Al", "2c", 0.25, 0.25, 0.8724]], "relaxed_in": "r²SCAN", "starting_structure": "a calculated one from the Alexandria database"}, "ground_state": {"method": "r²SCAN", "program": "dft", "energy_above_hull_meV_per_atom": 45, "magnetic_order": "none"}, "notes_on_the_results": {"notes": ["The plasma frequency is 4.62 eV in the ab plane and 3.95 along c, with a root mean square of 4.41. On their own k-mesh, these sums have 0.38 states per eV and atom at the Fermi level.", "The resistivity times λ is 17.1 × 10⁻¹⁶ Ω m² in the ab plane and 19.2 along c, with a harmonic mean of 17.8.", "The remaining notes are on the crystal's structure and ground state.", "The crystal lies 45 meV per atom above another structure of this formula, one from the Materials Project in space group I4/mmm."]}, "run_times": {"this_property": ["r²SCAN single point with band energies (10 atoms, 256 k-points, bands at 50 k-points): 23 s on 4 vCPUs (Intel Xeon).", "r²SCAN single point with band energies, 8 runs (10 atoms, 256 k-points): from 15 s (bands at 320 k-points) to 45 s (bands at 1,560 k-points) on 16 vCPUs (Intel Xeon), summing to 3.1 min.", "BoltzTraP2, band interpolation and Boltzmann transport, 5 runs (10 atoms): from 5 s (5 bands, 50 irreducible k-points) to 27 s (8 bands, 1,560 irreducible k-points) on 4 vCPUs (AMD EPYC), summing to 58 s.", "Together these used 55 vCPU-minutes."]}}